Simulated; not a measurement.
{"formula": "HfAu4Zn5", "space_group": "P4/mmm", "property": "Mössbauer parameters", "of": {"nucleus": "197Au"}, "method": {"name": "r²SCAN", "program": "dft", "known_error": "Those of linear gold(I) were 11 to 38% too small, and those of square-planar gold(III) up to 1.9 mm/s off, most of all where the measured one is near zero."}, "notes": ["Spin–orbit coupling is left out, which can move the gradients at and beside Hf and Au. In our tests it moved some heavy elements' by next to nothing, and Bi's in Bi₂Se₃ by over half."], "structure": {"cell": {"a": 3.156, "c": 16.081}, "sites": [["Hf", "1a", 0, 0, 0], ["Au", "2g", 0, 0, 0.2076], ["Au", "2g", 0, 0, 0.4023], ["Zn", "1d", 0.5, 0.5, 0.5], ["Zn", "2h", 0.5, 0.5, 0.1138], ["Zn", "2h", 0.5, 0.5, 0.3054]], "relaxed_in": "r²SCAN", "starting_structure": "a calculated one from the Alexandria database"}, "values": {"sites": {"Au1": {"isomer_shift_mm_per_s": null, "quadrupole_splitting_mm_per_s": -0.37, "Vzz_1e21_V_per_m2": -3.45, "asymmetry": 0, "Vzz_axis": "along c"}, "Au2": {"isomer_shift_mm_per_s": null, "quadrupole_splitting_mm_per_s": -0.16, "Vzz_1e21_V_per_m2": -1.48, "asymmetry": 0, "Vzz_axis": "along c"}}}, "ground_state": {"method": "r²SCAN", "program": "dft", "energy_above_hull_meV_per_atom": 83, "magnetic_order": "none"}, "notes_on_the_results": {"notes": ["The parameters are for atoms at rest. Velocities are for the γ ray of 77.3 keV. The splitting has the sign of eQVzz, for the ground level's tabulated quadrupole moment Q of +547 mb (Stone, IAEA, INDC(NDS)-0833, 2021). A site's number counts its element's sites in the structure's order.", "At Au1 the isomer shift comes out as +2.01 mm/s.", "At Au2 the isomer shift comes out as +2.10 mm/s.", "By Löwdin's projections in the DFT code, Au1's d orbitals hold 9.78 electrons, and dxy + dx²−y² − (dxz + dyz)/2 − dz² is +0.02, with z along the axis of Vzz; Au2's d orbitals hold 9.79 electrons, and dxy + dx²−y² − (dxz + dyz)/2 − dz² is 0.00, with z along the axis of Vzz. These counts move charge from anions to cations, so they compare only between sites with like neighbours, and to about 0.03 electron. A positive imbalance makes Vzz more positive, but uneven p orbitals, which aren't counted, often outweigh it.", "The isomer shift is against a source in Pt, from the density at the nucleus by a straight line that is fitted to the measured shifts of 12 sites. It misses those by nearly a fifth of their range, so the shift isn't given as a value."]}, "run_times": {"this_property": ["r²SCAN single point with electric field gradients (10 atoms, 2,592 k-points): 3.9 min on 4 vCPUs (Intel Xeon).", "r²SCAN single point with electric field gradients on a coarser k-mesh as a check (10 atoms, 1,176 k-points): 36 s on 4 vCPUs (Intel Xeon).", "r²SCAN single point (10 atoms, 576 k-points): 50 s on 4 vCPUs (Intel Xeon).", "Together these used 21 vCPU-minutes."]}}